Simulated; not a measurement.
{"formula": "Ca2Ir2Zn3Ga", "space_group": "Cm", "property": "optical response and colour of a metal", "method": {"name": "r²SCAN", "program": "dft", "known_error": "In our tests on 21 metals, its reflectance near 633 nm missed the measured one by 4 percentage points in the median, but by 19 to 28 in copper, TiN and AuAl₂, and in an earlier test by 38 in VN."}, "notes": ["The spectrum is that of independent particles, without local fields or spin–orbit coupling. The free electrons' damping isn't calculated, but taken as 0.1 eV. The transitions between bands are smeared by 0.1 eV, and their lifetimes, which would smooth peaks and dips, are left out.", "A reflectance is a flat surface's at normal incidence, and the colour is that of its mirror reflection in daylight. They and ε are means over polarisations. The film is free-standing and has that mean ε, and the sunlight is AM1.5G. The sphere is far smaller than the wavelength, and a value for a range is a mean over photon energy.", "The lowest plasmon is taken as the first energy at which ε₁ rises through zero with an ε₂ under 2, or under 5 if that zero is sharp. The strongest peak of energy loss can lie far higher. Over 8 eV ε₁ often grazes zero, so the plasmon can be many eV wide, and another zero could have counted. Its energy hasn't been tested against measurement."], "values": {"unscreened_plasma_energy_of_free_electrons_eV": 3.71, "least_unscreened_plasma_energy_over_polarisations_eV": 2.33, "polarisation_of_plasmon_and_onset": "in the direction in which the crystal conducts best", "lowest_plasmon_eV": 13.36, "interband_onset_eV": null, "reflectance_percent": {"450 nm": 58, "550 nm": 62, "633 nm": 61, "650 nm": 61}, "permittivity_at_633_nm": {"ε1": -9.8, "ε2": 23}, "interband_ε2": {"0.5 eV": 71, "0.75 eV": 45, "1 eV": 36, "1.25 eV": 28, "1.5 eV": 26, "2 eV": 22, "3 eV": 8.7, "5 eV": 4.0}, "plasmonic_quality_−ε1/ε2_at_633_nm": 0.43, "colour_CIELAB": {"L*": 82, "a*": -2, "b*": 3, "C*": 3}, "sunlight_absorbed_by_an_opaque_piece_percent": 38, "daylight_through_a_10_nm_film_percent": 24, "width_of_hyperbolic_range_eV": 0.0, "absorption_of_a_small_sphere_in_water_um2_per_um3": {"400 to 700 nm": 17, "700 to 1350 nm": 5.3}, "mean_interband_ε2_from_800_to_2500_nm": 38}, "structure": {"cell": {"a": 10.435, "b": 4.155, "c": 7.012, "beta": 91.19}, "sites": [["Ca", "2a", 0, 0, 0], ["Ca", "2a", 0.1293, 0, 0.5036], ["Ir", "2a", 0.2798, 0, 0.9858], ["Ir", "2a", 0.8458, 0, 0.5168], ["Zn", "2a", 0.3964, 0, 0.3122], ["Zn", "2a", 0.4258, 0, 0.6913], ["Zn", "2a", 0.7309, 0, 0.1954], ["Ga", "2a", 0.7102, 0, 0.8105]], "relaxed_in": "r²SCAN", "starting_structure": "a calculated one from the Open Quantum Materials Database"}, "ground_state": {"method": "r²SCAN", "program": "dft", "energy_above_hull_meV_per_atom": 52, "magnetic_order": "none"}, "notes_on_the_results": {"notes": ["The free electrons' plasma energy is 3.71 eV (4.3 perpendicular to the ab plane, 4.1 along b and 2.3 along a). The plasmon is given for light polarised in the direction in which the crystal conducts best. That polarisation's ε₁ first rises through zero at 1.49 eV, but with an ε₂ of 26 that is too damped to count as a plasmon. The lowest zero that is sharp, or has little loss, is the plasmon at 13.36 eV.", "For light polarised in the direction in which the crystal conducts best, the ε₂ of the transitions between bands is already over 1 at 0.3 eV, the lowest energy that is looked at, so no onset is given. A clear window, in which it stays under 1 just above the plasmon, is looked for only where the plasmon lies under 5 eV.", "At 633 nm, by axis, ε is −18 + 30i along b, −13 + 28i along c and 1.2 + 11i along a. Depending on the polarisation, the reflectance runs from 41 to 72%, a contrast of 31 points.", "Between 0.5 and 5 eV, a small sphere of it in water absorbs with its most prominent peak at 4.48 eV, where its cross-section for each volume is 104 μm² per μm³ and ε is −2.3 + 3.4i for the polarisation that absorbs most. The sphere's plasmon needs ε₁ near −3.5 and a small ε₂.", "From 1.87 eV to 3.79 eV, ε₁ is negative for one polarisation and positive for another, and that is the widest of several such stretches. But to count as hyperbolic it has to be larger in size than ε₂ in both, and no such range is 0.05 eV wide. Within that stretch it comes nearest at 3.00 eV, where ε is −7.3 + 7.1i along c and 2.6 + 9.7i along a."]}, "run_times": {"this_property": ["r²SCAN single point with independent-particle optics (8 atoms, 432 k-points, 216-point k-mesh for the optics, 118 bands, k·p interpolation between the k-points): 93 s on 4 vCPUs (AMD EPYC)."]}}